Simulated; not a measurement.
{"formula": "KPu3Br8", "space_group": "Pm-3m", "property": "relaxed structure and formation energy", "method": {"name": "r²SCAN+rVV10", "program": "dft", "known_error": "On compounds of Pa to Cm in our tests, with or without rVV10, it missed over 50 measured formation enthalpies by 0.07 to 0.08 eV per atom and 147 volumes by 2.2% on average."}, "notes": ["The values with spin–orbit coupling rest on a further run, with no atom moved and the spins started along c. All the others leave it out. With Pa to Cm we haven't tested the coupling's effect on the formation energy against measurement, and it can differ much between functionals and between programs.", "The hull is built from a list of measured and predicted phases of these elements, in the same method. Most of those were relaxed by a learned potential and then loosely by DFT, which in a few left the potential's cell as it was.", "In our tests the cohesive energies of Th to Cm missed by up to 1 eV per atom.", "The density takes Pu's mass number as 244.", "The states at the Fermi level are averaged over about 0.1 eV.", "The formation energy is relative to bcc K, distorted δ-Pu (not its usual form, antiferromagnetic in r²SCAN+rVV10, unlike the real metal) and solid Br₂.", "Our list of phases has no other structure of this formula, so none was compared.", "A partly filled 5f shell has several states in r²SCAN, and a calculation can end in one that is up to 0.1 eV per atom above the lowest, with another gap and another ranking of the magnetic orders. In our tests, r²SCAN's volumes for metals with moments on plutonium ran from 6% too small to 10% too large. In our tests, r²SCAN put plutonium's dihalides, Pu₂Cl₅ and Pu₂Br₅ 50 to 150 meV per atom below mixtures of the metal and the trihalide. That is doubtful, since a study of the phase diagram of Pu and PuCl₃ found no lower chloride (Los Alamos report LADC-5728).", "The moments on plutonium are the spins alone, without the orbital moment, which opposes the spin and is usually as large or larger. The real moments on plutonium, and their order, may be quite different, and in many such metals they vanish. With five 5f electrons plutonium's real moment is about 1 μB at most, and with six it is zero, so a larger spin here doesn't mean a larger real moment.", "Plutonium has no stable isotope, so this crystal is radioactive.", "Without a U, r²SCAN+rVV10 can turn an insulating oxide or halide with moments into a metal.", "r²SCAN+rVV10 can give a metal moments that are too large, or that the real one lacks, and can choose the wrong order."], "values": {"formation_energy_eV_per_atom": -1.921, "energy_above_hull_meV_per_atom": 0, "cohesive_energy_eV_per_atom": 3.91, "band_gap_eV": 0.0, "states_at_fermi_level_per_eV_per_atom": 1.11, "unenhanced_sommerfeld_coefficient_mJ_per_K2_per_mol_of_atoms": 2.61, "density_g_per_cm3": 6.13, "volume_Å3_per_atom": 31.85, "magnetic_order": "ferromagnetic", "kind_of_order_is_decided_in_this_method": true, "net_moment_μB_per_formula_unit": 17.0, "formation_energy_with_spin_orbit_eV_per_atom": -1.848, "band_gap_with_spin_orbit_eV": 0.0, "states_at_fermi_level_with_spin_orbit_per_eV_per_atom": 1.12, "dimensions_of_bonding": 3, "is_polar": false, "nearest_neighbours_Å": {"Pu–Br": 3.12, "K–Br": 3.22}, "neighbours": {"K": "8 Br at 3.22 Å [KBr₈ cube]", "Pu": "8 Br at 3.12 Å [PuBr₈ cube]", "Br": "3 Pu at 3.12 Å and 1 K at 3.22 Å"}, "lowest_mixture_of_other_formulas": [{"formula": "Pu3Br7", "space_group": "P6_3mc", "share_of_atoms": 0.655, "formation_energy_eV_per_atom": -1.907, "structure_is_from": "Alexandria"}, {"formula": "K2PuBr5", "space_group": "Pnma", "share_of_atoms": 0.333, "formation_energy_eV_per_atom": -2.012, "structure_is_by_analogy": true}, {"formula": "Pu", "share_of_atoms": 0.012}], "energy_above_that_mixture_meV_per_atom": -2}, "structure": {"cell": {"a": 7.257}, "sites": [["K", "1a", 0, 0, 0], ["Pu", "3c", 0, 0.5, 0.5], ["Br", "8g", 0.2558, 0.2558, 0.2558]], "relaxed_in": "r²SCAN+rVV10", "before_relaxation": {"source": "a calculated one from the Alexandria database", "space_group": "R-3m", "cell": {"a": 9.051, "c": 19.984}, "sites": [["K", "3a", 0, 0, 0], ["Pu", "9e", 0.5, 0, 0], ["Br", "6c", 0, 0, 0.2546], ["Br", "18h", 0.1538, 0.8462, 0.588]]}}, "notes_on_the_results": {"notes": ["DFT reaches this structure both by itself and after a learned potential has taken the relaxation's first steps. No distortion of lower symmetry was looked for, except any that an order of spins or orbitals brings, so the crystal may be unstable against one.", "The crystal's relaxation began in space group R-3m with 12 atoms in the primitive cell, and ended within 0.03 Å of the higher symmetry of space group Pm-3m.", "Through its 8 Br, Pu shares edges with 8 Pu. That count leaves out K.", "The crystal's strongest bonds, judged by their lengths, formed layers before its relaxation, and now form a three-dimensional network. A bond that joins them, Pu–Br, has shortened from 5.09 to 3.12 Å.", "Its Fermi level lies less than 0.1 eV below a gap of about 0.6 eV, with 1 hole between them for every 12 atoms. DFT can miss strong correlation in the 5f bands of plutonium, so the real states at the Fermi level may be quite different."]}, "run_times": {"relaxation_and_ground_state": ["The learned potential PET-OMat, first guess at the structure, which DFT may not use (12 atoms): 8 s on 4 vCPUs (AMD EPYC).", "r²SCAN+rVV10 single point, 3 runs (12 atoms, spin-polarised): from 1.8 min (4×4×4 k-mesh, light settings) to 2.1 min (3×3×3 k-mesh) on 4 vCPUs (Intel Xeon), summing to 5.8 min.", "r²SCAN+rVV10 single point, 11 runs (spin-polarised, light settings): from 30 s (12 atoms, 108 k-points) to 6.2 min (24 atoms, 50 k-points) on 16 vCPUs, summing to 16 min.", "r²SCAN+rVV10 relaxation, 9 runs (spin-polarised): from 70 s (12 atoms, 50 k-points, 2 steps) to 19 min (12 atoms, 108 k-points, 28 steps) on 16 vCPUs, summing to 56 min.", "r²SCAN+rVV10 relaxation (24 atoms, 4×4×4 k-mesh, spin-polarised, 7 steps): 23 min on 32 vCPUs (Intel Xeon).", "r²SCAN+rVV10 relaxation, with its SCF unconverged (24 atoms, 4×4×4 k-mesh, spin-polarised): 8.2 min on 16 vCPUs (Intel Xeon).", "r²SCAN+rVV10 single point with band energies, 2 runs (12 atoms, 256 k-points, spin-polarised): 84 s (bands at 3 k-points) and 2.3 min (bands at 101 k-points) on 16 vCPUs (Intel Xeon).", "r²SCAN+rVV10 single point with density of states (12 atoms, 54 k-points, 432-point k-mesh for the density of states, spin-polarised): 91 s on 16 vCPUs (Intel Xeon).", "r²SCAN+rVV10+SOC single point with density of states (12 atoms, 54 k-points, 432-point k-mesh for the density of states): 16 min on 16 vCPUs (Intel Xeon).", "Together these used 40 vCPU-hours."]}}